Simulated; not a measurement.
{"formula": "CaZrCl6", "space_group": "P-31c", "property": "relaxed structure and formation energy", "method": {"name": "r²SCAN+rVV10", "program": "dft"}, "notes": ["A learned potential took the relaxation's first steps, and DFT finished it. No distortion of lower symmetry was looked for, except any that an order of spins or orbitals brings, so the crystal may be unstable against one.", "The hull is built from a list of measured and predicted phases of these elements, in the same method. Most of those were relaxed by a learned potential and then loosely by DFT, which in a few left the potential's cell as it was.", "In our tests the cohesive energies of 22 transition metals missed by 0.4 eV per atom on average, and a compound carries its elements' errors in proportion.", "The formation energy is relative to fcc Ca, ω-Zr (lower in r²SCAN+rVV10 than its usual form) and Cl₂ molecules.", "The gap of a halide in r²SCAN+rVV10 is typically 25 to 35% too narrow, by our tests."], "structure": {"cell": {"a": 6.397, "c": 11.93}, "sites": [["Ca", "2b", 0, 0, 0], ["Zr", "2c", "1/3", "2/3", 0.25], ["Cl", "12i", 0.0111, 0.3557, 0.1311]], "relaxed_in": "r²SCAN+rVV10", "before_relaxation": {"source": "a calculated one, made by putting other elements into a structure from the Materials Project or the Crystallography Open Database and relaxing it with the learned potential PET-OMat", "space_group": "P-31c", "cell": {"a": 6.625, "c": 12.041}, "sites": [["Ca", "2b", 0, 0, 0], ["Zr", "2c", "1/3", "2/3", 0.25], ["Cl", "12i", 0.0279, 0.3586, 0.1313]]}}, "values": {"formation_energy_eV_per_atom": -2.399, "energy_above_hull_meV_per_atom": 5, "cohesive_energy_eV_per_atom": 4.41, "band_gap_eV": 3.95, "gap_is_direct": false, "least_direct_gap_eV": 4.0, "density_g_per_cm3": 2.7, "volume_Å3_per_atom": 26.42, "magnetic_order": "none", "dimensions_of_bonding": 3, "is_polar": false, "nearest_neighbours_Å": {"Zr–Cl": 2.47, "Ca–Cl": 2.73}, "neighbours": {"Ca": "6 Cl at 2.73 Å [CaCl₆ octahedron]", "Zr": "6 Cl at 2.47 Å [ZrCl₆ octahedron]", "Cl": "1 Zr at 2.47 Å and 1 Ca at 2.73 Å"}, "lowest_mixture_of_other_formulas": [{"formula": "ZrCl4", "space_group": "P2/c", "share_of_atoms": 0.625, "formation_energy_eV_per_atom": -2.161, "structure_is_from": "the Materials Project"}, {"formula": "CaCl2", "space_group": "Pbca", "share_of_atoms": 0.375, "formation_energy_eV_per_atom": -2.808, "structure_is_by_analogy": true}], "energy_above_that_mixture_meV_per_atom": 5}, "notes_on_the_results": {"notes": ["Through its 6 Cl, Ca shares corners with 6 Zr. Through its 6 Cl, Zr shares corners with 6 Ca.", "The CaCl₂ in the mixture lies 10 meV per atom below a measured form, which is in space group Pnnm (COD 1011280).", "Another structure of this formula, one from Alexandria in space group R-3, lies 1 meV per atom below the crystal, which counts as a tie, and has nearly the same volume.", "No moments survive from a start with parallel spins.", "The band gap is indirect, from a point near k = (0.14, 0, 0) to M. The least direct gap lies at M. Here k is in the reciprocal axes of the conventional cell."], "on_the_method": {"known_error": "On compounds with a large volume per atom in our tests, it missed measured formation enthalpies by 0.06 eV per atom and volumes by 1.7% on average. Its competing phases and elements may have used any of our builds. Put on one zero, their energies agreed within 0.13 meV per atom in nine of ten, but about one magnetic run in fifty ended in another state."}}, "run_times": {"relaxation_and_ground_state": ["The learned potential PET-MAD, first guess at the structure, which DFT may not use (16 atoms): 16 s on 4 vCPUs (Intel Xeon).", "r²SCAN+rVV10 single point, 2 runs (16 atoms): 12 s (32 k-points, spin-polarised) and 17 s (144 k-points) on 4 vCPUs.", "r²SCAN+rVV10 relaxation (16 atoms, 32 k-points, 5 steps): 13 s on 4 vCPUs (Intel Xeon 6975P-C).", "r²SCAN+rVV10 single point with band energies, 3 runs (16 atoms, 32 k-points): from 16 s (bands at 34 k-points) to 41 s (bands at 39 k-points) on 4 vCPUs, summing to 91 s.", "Together these used 9.9 vCPU-minutes."]}}